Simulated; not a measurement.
{"formula": "CeAgGe", "space_group": "P6_3mc", "property": "dielectric response", "method": {"name": "PBEsol+U (U = 4 eV on Ce) perturbation theory, at 0 K", "program": "dft", "known_error": "In our tests of PBEsol on magnetic insulators, nearly all with a U, the electronic permittivity was typically 17% above the measured one (17 crystals, whose mean errors ran from 5 to 40%), and the static one typically 15% off, mostly too high, and at worst by about 43% (19, many measured at room temperature)."}, "notes": ["The remaining notes are on the crystal's structure and ground state.", "r²SCAN leaves the 4f electron of trivalent Ce at the Fermi level, which can make an insulator a metal. A partly filled 4f shell has several states in r²SCAN, and a calculation can end in one that is up to 0.1 eV per atom above the lowest.", "In our tests on intermetallic compounds and pnictides of trivalent Ce, HSE06 closed so narrow a gap in about half, and widened it in most others. So the gap in r²SCAN can be too wide as well as too narrow, and the crystal may be a metal.", "r²SCAN can choose the wrong magnetic order, or give one to a crystal that really has none."], "structure": {"cell": {"a": 4.55, "c": 7.745}, "sites": [["Ce", "2a", 0, 0, 0], ["Ag", "2b", "1/3", "2/3", 0.2291], ["Ge", "2b", "1/3", "2/3", 0.7869]], "relaxed_in": "r²SCAN", "starting_structure": "a measured one from the Crystallography Open Database"}, "values": {"static_permittivity": null, "electronic_permittivity": null, "ionic_permittivity": null, "refractive_index": null, "principal_refractive_indices": null, "birefringence": null, "reflectance_below_the_gap": null, "electronic_polarisability_Å3_per_formula_unit": null, "static_permittivity_tensor": null, "electronic_permittivity_tensor": null, "born_charges_e": null, "infrared_active_frequencies_cm-1": null, "permittivity_that_each_adds": null, "other_optical_frequencies_cm-1": null, "highest_polar_longitudinal_frequency_cm-1": null}, "ground_state": {"method": "r²SCAN", "program": "dft", "energy_above_hull_meV_per_atom": 0, "magnetic_order": "antiferromagnetic"}, "notes_on_the_results": {"notes": ["No permittivity is given. In r²SCAN the gap is under 0.3 eV, so the crystal was relaxed again in PBEsol+U, with a U of 4 eV on Ce. These results are for that crystal, and the structure that is given is the one from which it began. The new cell is 2.8% smaller. In PBEsol+U the crystal has no gap, so it screens a steady field completely."]}, "run_times": {"this_property": ["r²SCAN+U single point, 4 runs (12 atoms, spin-polarised): from 23 s (16 k-points, light settings) to 1.7 min (45 k-points) on 4 vCPUs, summing to 3.3 min.", "r²SCAN+U single point (12 atoms, 320 k-points, spin-polarised): 1.8 min on 16 vCPUs (Intel Xeon).", "r²SCAN+U search for the lowest filling of the orbitals, 2 runs (12 atoms, 8 k-points, spin-polarised, light settings): 20 to 37 s each on 4 vCPUs.", "r²SCAN+U relaxation (12 atoms, 144 k-points, spin-polarised, 4 steps): 1.8 min on 16 vCPUs (AMD EPYC).", "PBEsol+U single point, 4 runs (12 atoms, spin-polarised): from 25 s (24 k-points, light settings) to 65 s (45 k-points) on 4 vCPUs (Intel Xeon), summing to 2.9 min.", "PBEsol+U single point (12 atoms, 350 k-points, spin-polarised): 95 s on 16 vCPUs (AMD EPYC).", "PBEsol+U search for the lowest filling of the orbitals, 2 runs (12 atoms, 8 k-points, spin-polarised, light settings): 19 s to 1.9 min each on 4 vCPUs (Intel Xeon).", "PBEsol+U relaxation (12 atoms, 144 k-points, spin-polarised, 7 steps): 2.3 min on 16 vCPUs (AMD EPYC).", "PBEsol+U single point with band energies, 2 runs (12 atoms, 350 k-points, spin-polarised): 42 s (bands at 15 k-points) and 84 s (bands at 141 k-points) on 16 vCPUs (AMD EPYC).", "Together these used 3.2 vCPU-hours."]}}